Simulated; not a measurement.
{"formula": "AlPS4", "space_group": "P222", "property": "relaxed structure and formation energy", "method": {"name": "r²SCAN+rVV10", "program": "dft", "known_error": "On crystals of molecules or chains in our tests, it missed measured formation enthalpies by 0.07 eV per atom and volumes by 3% on average. Its competing phases and elements may have used any of our builds. Put on one zero, their energies agreed within 0.13 meV per atom in nine of ten, but about one magnetic run in fifty ended in another state."}, "notes": ["The hull is built from a list of measured and predicted phases of these elements, in the same method. Most of those were relaxed by a learned potential and then loosely by DFT, which in a few left the potential's cell as it was.", "A label such as Al1 counts that element's sites, in the structure's order.", "The formation energy is relative to fcc Al, black P (measured enthalpies usually start from red P or else from white P, which lies higher) and orthorhombic S₈.", "A real form can lie above another if it is made at high pressure or temperature. DFT can also misrank two forms, as r²SCAN puts rutile above anatase, and hcp Co above bcc.", "The gap in r²SCAN+rVV10 is typically 20 to 30% too narrow, by our tests."], "caution": "Some of these results are doubtful; see the notes after them.", "values": {"formation_energy_eV_per_atom": -0.666, "energy_above_hull_meV_per_atom": 23, "cohesive_energy_eV_per_atom": 3.93, "band_gap_eV": 2.86, "gap_is_direct": false, "least_direct_gap_eV": 3.04, "density_g_per_cm3": 2.04, "volume_Å3_per_atom": 25.22, "magnetic_order": "none", "dimensions_of_bonding": 1, "is_polar": false, "nearest_neighbours_Å": {"P–S": 2.06, "Al–S": 2.25}, "neighbours": {"Al1": "4 S at 2.25 Å [AlS₄ tetrahedron, angles 93 to 120°]", "Al2": "4 S at 2.25 Å [AlS₄ tetrahedron, angles 92 to 121°]", "P1": "4 S at 2.06 Å", "P2": "4 S at 2.06 Å", "S1": "1 P at 2.06 Å and 1 Al at 2.25 Å (P–S–Al 82°)", "S2": "1 P at 2.06 Å and 1 Al at 2.25 Å (P–S–Al 82°)"}, "lowest_mixture_of_other_formulas": [{"formula": "Al2P4S13", "space_group": "P-1", "share_of_atoms": 0.792, "formation_energy_eV_per_atom": -0.515, "structure_is_by_analogy": true}, {"formula": "Al2S3", "space_group": "I4_1/amd", "share_of_atoms": 0.208, "formation_energy_eV_per_atom": -1.26, "structure_is_from": "the Materials Project"}], "energy_above_that_mixture_meV_per_atom": 4}, "measured": ["Measured at an unlisted temperature: a = 5.610 Å, b = 5.670 Å and c = 9.050 Å (Naturwissenschaften 47, 495, 1960; COD 1528186). The relaxed volume is 5.1% larger. In the measured cell, the relaxed fractional coordinates put every atom within 0.23 Å of its measured place. One Al atom's 4 nearest S in the measured crystal lie at a mean of 2.12 Å, and in the relaxed one the same atoms lie at a mean of 2.25 Å. One P atom's 4 nearest S in the measured crystal lie at a mean of 2.19 Å, and in the relaxed one the same atoms lie at a mean of 2.06 Å. Either the calculation or the measurement may be at fault, since published coordinates are often much less sure than the cell.", "Measured: volume 23.99 Å³/atom (diffraction)."], "structure": {"cell": {"a": 5.639, "b": 5.643, "c": 9.51}, "sites": [["Al", "1a", 0, 0, 0], ["Al", "1f", 0.5, 0, 0.5], ["P", "1b", 0.5, 0, 0], ["P", "1h", 0.5, 0.5, 0.5], ["S", "4u", 0.275, 0.2076, 0.8816], ["S", "4u", 0.2889, 0.2761, 0.3838]], "relaxed_in": "r²SCAN+rVV10", "before_relaxation": {"source": "a measured one from the Crystallography Open Database", "space_group": "P222", "cell": {"a": 5.61, "b": 5.67, "c": 9.05}, "sites": [["Al", "1a", 0, 0, 0], ["Al", "1f", 0.5, 0, 0.5], ["P", "1b", 0.5, 0, 0], ["P", "1h", 0.5, 0.5, 0.5], ["S", "4u", 0.24, 0.2, 0.87], ["S", "4u", 0.3, 0.26, 0.375]]}}, "notes_on_the_results": {"notes": ["DFT reaches this structure both by itself and after a learned potential has taken the relaxation's first steps. No distortion of lower symmetry was looked for, except any that an order of spins or orbitals brings, so the crystal may be unstable against one.", "Its volume ends 5% larger than in the measured structure from which it began, which is beyond the usual error.", "Through its 4 S, each Al shares edges with 2 P. Through its 4 S, each P shares edges with 2 Al.", "The strongest bonds, judged by their lengths, form chains, and the shortest contact between those is S–S at 3.55 Å.", "The crystal lies 23 meV per atom above another structure of this formula, one built by analogy with a form of GaPS₄, in space group P2_1/c. That structure has a formation energy of −0.689 eV per atom and 23.1 Å³ per atom, and is listed with 24 atoms in its primitive cell. On its own mesh of k-points, that structure's gap is 2.7 eV in r²SCAN+rVV10.", "No moments survive from a start with parallel spins.", "The band gap is indirect, from the zone-boundary point k = (0.5, 0, 0) to a point near k = (0.5, 0.4, 0). The least direct gap lies at the zone-boundary point k = (0.5, 0, 0). Here k is in the reciprocal axes of the conventional cell."]}, "run_times": {"relaxation_and_ground_state": ["r²SCAN+rVV10 single point, 2 runs (12 atoms, 36 k-points, spin-polarised): 17 to 19 s each on 4 vCPUs (AMD EPYC).", "r²SCAN+rVV10 relaxation, 2 runs (12 atoms): 6 s (120 k-points, 2 steps) and 11 s (36 k-points, 7 steps) on 16 vCPUs (AMD EPYC).", "r²SCAN+rVV10 relaxation, 3 runs (12 atoms): from 11 s (36 k-points, 2 steps) to 13 s (24 k-points, 5 steps) on 4 vCPUs (AMD EPYC), summing to 36 s.", "r²SCAN+rVV10 single point with band energies (12 atoms, 36 k-points, bands at 74 k-points): 8 s on 16 vCPUs (AMD EPYC).", "r²SCAN+rVV10 single point with band energies (12 atoms, 36 k-points, bands at 15 k-points): 8 s on 4 vCPUs (AMD EPYC).", "Together these used 12 vCPU-minutes."]}}